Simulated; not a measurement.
{"formula": "MgSiN2", "space_group": "Pna2_1", "property": "infrared spectrum", "method": {"name": "r²SCAN, from the harmonic vibrations at Γ and the Born charges", "program": "dft", "known_error": "In our tests of r²SCAN on 200 measured infrared and Raman lines of 41 crystals, half of the frequencies were within 1.6% and nine in ten within 7%, soft ones worst, but no intensity was compared with a measurement."}, "notes": ["By symmetry, the optical modes are 12A2, seen in Raman spectra alone; and 11A1 + 11B1 + 11B2, seen in both Raman and infrared spectra.", "The lines are at their harmonic, transverse frequencies. Stability away from Γ wasn't calculated. Only some are described one by one, mostly the strongest. Intensities are areas, averaged over directions and for a mole of the formula as it's written. A relative one has the largest as 100, and is null where symmetry forbids the line. Brackets give the direction of the field that is absorbed. Only the main shares of the kinetic energy are given. A line with no motion named may still stretch bonds.", "The remaining notes are on the crystal's structure and ground state.", "The gap in r²SCAN is typically 20 to 30% too narrow, by our tests."], "caution": "Some of these results are doubtful; see the notes after them.", "structure": {"cell": {"a": 5.271, "b": 6.454, "c": 4.985}, "sites": [["Mg", "4a", 0.0846, 0.1228, 0], ["Si", "4a", 0.0701, 0.6255, 0.0124], ["N", "4a", 0.0484, 0.5953, 0.3594], ["N", "4a", 0.1094, 0.1557, 0.423]], "relaxed_in": "r²SCAN", "starting_structure": "a calculated one from the Materials Project"}, "values": {"infrared_active_lines": 33, "strongest_line_cm-1": 850, "its_intensity_km_per_mol": 568, "total_intensity_km_per_mol": 4314, "highest_polar_longitudinal_frequency_cm-1": 1036, "lines": [{"frequency_cm-1": 223, "symmetry": "A2", "relative_intensity": null, "raman_active": true, "kinetic_energy": "Mg 43%, N 34%, Si 23%"}, {"frequency_cm-1": 332, "symmetry": "A1 (∥ c)", "relative_intensity": 31, "raman_active": true, "kinetic_energy": "Mg 67%, Si 20%"}, {"frequency_cm-1": 536, "symmetry": "A1 (∥ c)", "relative_intensity": 39, "raman_active": true, "kinetic_energy": "N 56%, Si 40%"}, {"frequency_cm-1": 602, "symmetry": "B1 (∥ a)", "relative_intensity": 89, "raman_active": true, "kinetic_energy": "N 69%, Si 26%"}, {"frequency_cm-1": 713, "symmetry": "A1 (∥ c)", "relative_intensity": 85, "raman_active": true, "kinetic_energy": "Si 51%, N 49%", "motion": "stretches Si–N"}, {"frequency_cm-1": 750, "symmetry": "B2 (∥ b)", "relative_intensity": 86, "raman_active": true, "kinetic_energy": "N 59%, Si 41%", "motion": "stretches Si–N"}, {"frequency_cm-1": 850, "symmetry": "B1 (∥ a)", "relative_intensity": 100, "raman_active": true, "kinetic_energy": "N 83%, Si 17%", "motion": "stretches Si–N"}, {"frequency_cm-1": 861, "symmetry": "B2 (∥ b)", "relative_intensity": 72, "raman_active": true, "kinetic_energy": "N 85%", "motion": "stretches Si–N"}, {"frequency_cm-1": 907, "symmetry": "A1 (∥ c)", "relative_intensity": 89, "raman_active": true, "kinetic_energy": "N 83%, Si 17%", "motion": "stretches Si–N"}, {"frequency_cm-1": 968, "symmetry": "B1 (∥ a)", "relative_intensity": 15, "raman_active": true, "kinetic_energy": "N 81%, Si 19%", "motion": "stretches Si–N"}], "all_absorbing_lines_cm-1": [227, 228, 292, 297, 306, 318, 332, 354, 361, 402, 413, 444, 470, 504, 519, 523, 526, 536, 544, 602, 626, 637, 689, 712, 713, 750, 787, 838, 850, 861, 907, 917, 968], "their_relative_intensities": [0, 0, 0, 0, 0, 0, 31, 4, 11, 14, 1, 3, 0, 1, 22, 9, 15, 39, 4, 89, 5, 0, 23, 22, 85, 86, 1, 0, 100, 72, 89, 18, 15]}, "ground_state": {"method": "r²SCAN", "program": "dft", "energy_above_hull_meV_per_atom": 0, "magnetic_order": "none"}, "notes_on_the_results": {"notes": ["The second strongest line, at 907 cm⁻¹, is 89% as strong as the strongest, so a small error could make them change places.", "The Born charges, as means over directions and each element's atoms, are 1.97 for Mg, 3.11 for Si and −2.54 for N.", "The remaining notes are on the crystal's structure and ground state.", "Learned potentials relaxed some other structures of this formula and put them higher, and DFT didn't calculate them, so one may still be lower."]}, "run_times": {"this_property": ["r²SCAN DFPT Γ-point phonons, permittivity and Born charges with their ground state (16 atoms, 72 k-points, 288-point k-mesh for the field's response in a reduced basis): 4.5 min on 16 vCPUs (AMD EPYC)."]}}